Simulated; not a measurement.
{"title": "As₄(g) → As₄*, on InP(110)", "sort": "adsorption of a growth species", "process": "epitaxy on InP from the vapour, or its doping, pretreatment or contamination", "equation": "As₄(g) → As₄*", "surface": "InP(110): unreconstructed, and the face of cleavage rather than the usual one of growth. It is clean. In the equation, * marks a group on the surface.", "molecules": ["tetraarsenic"], "series": [{"series": "adsorption of a growth species, as the reaction changes (crystal: InP; face: (110); cover: none)", "what_changes": "the reaction", "here": "As₄(g) → As₄*"}, {"series": "adsorption of a growth species, as the face changes (reaction: As₄(g) → As₄*; crystal: InP; cover: none)", "what_changes": "the face", "here": "(110)"}, {"series": "adsorption of a growth species, as the crystal changes (reaction: As₄(g) → As₄*; face: (110); cover: none)", "what_changes": "the crystal", "here": "InP"}], "method": {"slab": "The slab has 5 atomic layers, and was built at the bulk's r²SCAN+rVV10 lattice constants. Its lowest layer is held, as is the underside's ending of H. The top's reconstruction and cover were chosen, and weren't tested against others. For this record DFT relaxed all but the 24 held atoms of the slab's 72 (In₃₀P₃₀H₁₂), in a periodic cell of 12.49 by 11.77 Å at 90° (1.47 nm²) that is 27.5 Å high. Any DFT that went into making the slab beforehand, as for its lattice constants, was done in our DFT code, another plane-wave PAW code.", "dft": "Plane-wave PAW DFT in VASP 6.6.1, with a cutoff of 500 eV, a 2×2 mesh of k-points shifted from Γ by 0.5 and 0.5 of a step, Gaussian smearing of 0.02 eV and a dipole correction. Each gas is one molecule in a box, at the same cutoff. The PAW datasets are VASP's As_d, H_GW, In_d and P_h, whose projectors are applied in real space on slabs. Structures were converged on r²SCAN+rVV10's own forces, to 0.03 eV/Å unless a doubt says otherwise, by our optimiser, in which a learned potential only chooses the next point. Each energy is then a single point from a fresh start, with its total moment held at a whole number. Where a closed shell on a slab had orbitals that polarise easily, or a narrow gap, a start with opposed moments was tried too, and a triplet if that won, if the gap was narrow or, in r²SCAN+rVV10, if one atom had filled and empty levels close together. A molecule with a small gap was tried at other total moments. Other methods began from r²SCAN+rVV10's moments, and on a slab kept an open shell's total. The lowest state is given, and that search can miss a lower one. The values in HSE06-D3(BJ), rev-vdW-DF2 and RPBE are such single points on r²SCAN+rVV10's structures, and not those methods' own minima or saddles. RPBE has no dispersion term, so can put a state that dispersion binds, as it does a large adsorbed molecule, far too high. Short launches in RPBE start each run, seed its spins, and print the charges of r²SCAN+rVV10's orbitals, which they then hold still. Their energies and forces, of which VASP can warn, aren't used.", "search": "Where a state's sites or forms were searched, that was done with the potential PET-MAD (PET-MAD-S 1.6, learned from r²SCAN without spin), with D3(BJ) added. DFT relaxed the lowest few, and its lowest is given, passing over any that were seen to have split or swapped atoms. A lower form may exist."}, "known_errors": ["This sort of step hasn't been checked against measurements. Where 17 of our saddles' energies from the gas were set against experiments, mostly for small molecules on silicon and metals, r²SCAN+rVV10 was off by 0.38 eV on average (70% of their mean size), and too low in 16. On the same structures the error was 0.30 eV (55%) in rev-vdW-DF2, 0.28 eV (51%) in RPBE. These checks, and any counts of repeated searches, are from calculations in our DFT code, another code. On our DFT code's structures for 81 cases, VASP's barriers and energies differed from that code's by a mean 0.016 eV in r²SCAN+rVV10 (1.4% of their mean size), by 0.009 eV or less in HSE06-D3(BJ) and RPBE (under 1%), and by 0.031 eV in rev-vdW-DF2 (3%). In the 38 quickest of 64 cases that were repeated whole, r²SCAN+rVV10's values differed by a median 0.013 eV (1%). But three of those searches ended with another path or site, and had values up to fourfold, or 1.5 eV, apart.", "In our DFT code, a finer k-mesh moved barriers and reaction energies by under 0.01 eV on average (under 1%), and by 0.17 eV at most.", "Energies are electronic ones, extrapolated to no smearing, with no zero-point, thermal or entropy terms and no spin–orbit coupling. They hold for this slab and coverage, and the slab's size wasn't varied for this case."], "values": [{"quantity": "adsorption energy", "definition": "The energy with the molecule in the lowest place that was found, less that of the surface and the molecule apart, so it's negative where it binds. No path from the gas was calculated.", "eV": {"r²SCAN+rVV10": -0.84, "HSE06-D3(BJ)": -1.23, "rev-vdW-DF2": -0.8, "RPBE": 0.12}, "agreement": "The slab's 3 methods with dispersion agree on the sign, and span 0.43 eV, or 51% of r²SCAN+rVV10's value. RPBE, without dispersion, has the opposite sign to r²SCAN+rVV10."}], "notes": ["HSE06-D3(BJ)'s exact exchange is on VASP's coarser grid (PRECFOCK = Fast). "], "states": {"about": "All of these are r²SCAN+rVV10's, unless a key names another method. An atom's number is its place in the cell, and a bonded neighbour is any atom within about 1.3 times the sum of the covalent radii, which at a saddle can be a mere contact. A slab's gap and edges are those of the whole thin slab at its k-points, surface states and underside included, so they aren't the material's own. Those points omit Γ, so they can overstate even the slab's gap, and serve only to compare states. Where a molecule has no bound empty level, its LUMO is a state of its box. The dipole is the whole cell's, and is positive where its positive end is on top. Bader's charges are left out where their basins were doubtful, and on a slab with covalent bonds between like atoms, where their signs can mislead. Hirshfeld's are on another scale, and are usually several times smaller. ", "each": [{"state": "the surface", "formula": "In₃₀P₃₀H₁₂", "forms_relaxed_by_dft": 1, "gap_eV": {"r²SCAN+rVV10": 1.96, "HSE06-D3(BJ)": 2.38}, "band_edges_from_the_vacuum_eV": {"r²SCAN+rVV10": {"highest_filled": -5.62, "lowest_empty": -3.66}, "HSE06-D3(BJ)": {"highest_filled": -5.83, "lowest_empty": -3.46}}, "dipole_e_Å": -0.01}, {"state": "As₄ in the gas", "formula": "As₄", "bonded_neighbours_Å": {"As1": "As3 2.42, As2 2.43, As4 2.43", "As2": "As4 2.42, As1 2.43, As3 2.43"}, "hirshfeld_charges_e": {"As1": 0.0, "As2": 0.0}, "homo_lumo_gap_eV": {"r²SCAN+rVV10": 4.6, "HSE06-D3(BJ)": 5.15}}, {"state": "As₄ on the surface", "formula": "In₃₀As₄P₃₀H₁₂", "forms_relaxed_by_dft": 4, "bonded_neighbours_Å": {"As73": "As76 2.40, As74 2.44, As75 2.73, P10 2.72, In7 2.99", "As74": "As75 2.41, As73 2.44, As76 2.45"}, "hirshfeld_charges_e": {"As73": 0.04, "As74": 0.03}, "gap_eV": {"r²SCAN+rVV10": 1.89, "HSE06-D3(BJ)": 2.29}, "band_edges_from_the_vacuum_eV": {"r²SCAN+rVV10": {"highest_filled": -5.27, "lowest_empty": -3.39}, "HSE06-D3(BJ)": {"highest_filled": -5.47, "lowest_empty": -3.18}}, "dipole_e_Å": 0.19, "positions_Å": "In7 0.02 5.54 15.69; P10 2.09 10.18 15.83; As73 1.18 7.93 17.07; As74 1.78 7.23 19.32; As75 -0.25 6.16 18.57; As76 -0.23 8.57 18.91"}]}, "run_times": ["relaxations with the learned potential PET-MAD and D3(BJ) (76 atoms): 125 s on 8 vCPUs (AMD EPYC).", "r²SCAN+rVV10 relaxation in VASP, with the learned potential PET-MAD choosing the steps, 5 runs (72 to 76 atoms): 1,132 to 1,951 s each on 32 vCPUs (AMD EPYC, Intel Xeon).", "r²SCAN+rVV10 single point in VASP, after a rough start in RPBE, 5 runs (72 to 76 atoms): 779 to 2,339 s each on 32 vCPUs (AMD EPYC, Intel Xeon).", "rev-vdW-DF2 single point in VASP, after a rough start in RPBE, 2 runs (72 to 76 atoms): 301 to 814 s each on 32 vCPUs (AMD EPYC).", "RPBE single point in VASP, after a rough start in RPBE, 2 runs (72 to 76 atoms): 290 to 961 s each on 32 vCPUs (Intel Xeon).", "HSE06-D3(BJ) single point in VASP, after a rough start in RPBE, 2 runs (72 to 76 atoms): 3,938 to 8,472 s each on 32 vCPUs (AMD EPYC).", "r²SCAN+rVV10 relaxation of a molecule in VASP, with the learned potential PET-MAD choosing the steps (4 atoms): 1,294 s on 8 vCPUs (Intel Xeon).", "r²SCAN+rVV10 single point of a molecule in VASP, after a rough start in RPBE (4 atoms): 124 s on 8 vCPUs (AMD EPYC).", "rev-vdW-DF2 single point of a molecule in VASP, after a rough start in RPBE (4 atoms): 41 s on 8 vCPUs (AMD EPYC).", "RPBE single point of a molecule in VASP, after a rough start in RPBE (4 atoms): 36 s on 8 vCPUs (Intel Xeon).", "HSE06-D3(BJ) single point of a molecule in VASP, after a rough start in RPBE (4 atoms): 40 s on 8 vCPUs (Intel Xeon)."]}